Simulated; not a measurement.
{"formula": "Fe3(PO4)2(OH)2", "space_group": "P2_1/c", "property": "altermagnetism and spin splitting", "method": {"name": "r²SCAN+U (U = 2.5 eV on Fe)", "program": "dft", "known_error": "Its classing of a given order agreed with a second analysis for all 137 antiferromagnets in our tests, and r²SCAN overstated the largest splitting by 40% in the one metal that we set against photoemission (Yang et al., arXiv:2405.12575)."}, "notes": ["A mean splitting is over a k-mesh with points where symmetry allows no splitting, which in our tests made it typically 5% too low, and can hide most of a small one.", "The remaining notes are on the crystal's structure and ground state.", "In our tests on oxides, the gap in r²SCAN with a U missed measured ones by 0.5 eV on average, and was about as often too wide as too narrow.", "r²SCAN+U can choose the wrong magnetic order, or give one to a crystal that really has none."], "structure": {"cell": {"a": 7.226, "b": 7.6, "c": 7.52, "beta": 119.88}, "sites": [["Fe", "2a", 0, 0, 0], ["Fe", "4e", 0.2675, 0.2312, 0.4907], ["H", "4e", 0.3943, 0.0633, 0.2966], ["P", "4e", 0.2467, 0.6091, 0.2417], ["O", "4e", 0.0518, 0.7258, 0.1053], ["O", "4e", 0.1804, 0.0185, 0.8606], ["O", "4e", 0.2641, 0.1348, 0.2377], ["O", "4e", 0.3179, 0.5008, 0.1145], ["O", "4e", 0.4301, 0.7264, 0.3885]], "relaxed_in": "r²SCAN+U (U = 2.5 eV on Fe)", "starting_structure": "a measured one from the Crystallography Open Database"}, "values": {"is_altermagnet": true, "largest_spin_moment_within_a_sphere_μB": 3.98, "wave_type": "d", "mean_splitting_in_the_top_1_eV_of_filled_states_eV": 0.005, "mean_splitting_in_the_bottom_1_eV_of_empty_states_eV": 0.018, "largest_splitting_in_those_filled_states_eV": 0.014, "is_clearly_below_other_sorts_of_order": true, "best_other_order_less_best_altermagnet_meV_per_magnetic_atom": 3.1}, "ground_state": {"method": "r²SCAN+U", "program": "dft", "energy_above_hull_meV_per_atom": 0, "magnetic_order": "antiferromagnetic"}, "notes_on_the_results": {"notes": ["In the calculated order, spins are parallel out to 2.84 Å, and opposed in all of the Fe1–Fe2 pairs at 3.65 Å and in all of the Fe2–Fe2 pairs at 3.77 Å. An element's sites are numbered as they come in the structure. The real crystal's pattern can be another.", "It is an altermagnet, of d-wave type. No translation or inversion takes one spin's atoms to the other's, but a twofold screw rotation does. So the two spins' bands are split, with a sign that changes across two surfaces through Γ. Of the orders that were searched, the best that isn't an altermagnet lies 3.1 meV per Fe higher. That compares the best order of each sort on the structure and k-points of the search's rougher runs, and so leaves out what each gains by relaxing. An order that alternates from cell to cell is no altermagnet. For each of the 7 distinct ways to double the cell, the one that is most like this order was also run, with no atom moved from this order's own relaxed structure. The lowest of those, which alternates across the (100) planes, lies 3.2 meV per Fe higher. The energy that is given for the best other order counts the lowest of the doubled cells too.", "The splittings leave out spin–orbit coupling, and are between each band and the same band of the other spin at its k-point. The largest splitting found in the top 1 eV of the filled states is 0.014 eV, between −0.03 and −0.01 eV from the valence top, at a point near k = (0.22, 0.28, −0.49). Bands are paired in order of energy, which understates a splitting where they cross. Here k is in the reciprocal axes of the conventional cell."]}, "run_times": {"this_property": ["r²SCAN+U single point, 8 runs (spin-polarised): from 35 s (34 atoms, 64 k-points) to 2.4 min (68 atoms, 32 k-points) on 16 vCPUs, summing to 11 min."]}}